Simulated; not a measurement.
{"formula": "Ti5Mn4", "space_group": "P-3m1", "property": "magnetic moments under pressure", "method": {"name": "r²SCAN, from cells of slightly less and more volume with the shape and atoms relaxed, at 0 K", "program": "dft", "known_error": "In our tests of r²SCAN on three strongly magnetic metals, the net moment's fall with pressure was within 12% of the measured one in two of them, but three times too small in YFe₂, and in 29 crystals whose d ln m/d ln V was 1 or more, another meta-GGA found no magnetic order in half, and typically differed by a factor of two in the rest."}, "notes": ["r²SCAN can give V, Cr or Mn moments that are too large, or that the real metal lacks, and may then make it far too soft. In one test, on ten metals in which a third or more of the atoms were of those elements and had at least 1 μB, three bulk moduli were 24 to 43% below the measured ones, and the rest within 18%.", "The remaining notes are on the crystal's structure and ground state.", "r²SCAN can give a metal moments that are too large, or that the real one lacks, and can choose the wrong order.", "r²SCAN's large moments on Mn made several metals' volumes over 5% too large in our tests."], "caution": "The crystal's structure or ground state is in some doubt; see the notes after the results.", "structure": {"cell": {"a": 4.372, "c": 8.039}, "sites": [["Ti", "1a", 0, 0, 0], ["Ti", "2d", "1/3", "2/3", 0.1986], ["Ti", "2d", "1/3", "2/3", 0.5639], ["Mn", "2c", 0, 0, 0.3286], ["Mn", "2d", "1/3", "2/3", 0.8825]], "relaxed_in": "r²SCAN", "starting_structure": "a guess, made by putting other elements into another crystal's structure, and relaxing or resizing it with learned potentials"}, "values": {"log_moment_slope_with_log_volume": 2.8, "hydrostatic_bulk_modulus_GPa": 79.1}, "ground_state": {"method": "r²SCAN", "program": "dft", "energy_above_hull_meV_per_atom": 10, "magnetic_order": "ferrimagnetic", "kind_of_order_is_decided_in_this_method": false}, "notes_on_the_results": {"notes": ["With 2% less and more volume (steps of 0.02 in ln V), and the shape and atoms relaxed, in the same magnetic order, the pressure changes by +1.64 and −1.53 GPa, which is a bulk modulus of 79.1 GPa. Each 1% of volume changes a by 0.36% and c by 0.28%.", "The integral of the spin density's size, which is 1.93 μB per atom, changes by −5.77% when squeezed and by +5.43% when stretched, so d ln m/d ln V is 2.80. The net moment changes by −0.082 and +0.067 μB per formula unit.", "The remaining notes are on the crystal's structure and ground state.", "The magnetic order is undecided, since the lowest states are too close to rank with confidence."]}, "run_times": {"this_property": ["r²SCAN relaxation in a fixed cell, 7 runs (9 atoms, 726 k-points, spin-polarised): from 17 s (2 steps) to 33 s (4 steps) on 16 vCPUs (AMD EPYC), summing to 2.7 min."]}}